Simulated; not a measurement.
{"material": "amorphous SiO₂/largely crystalline HfO₂ with an oxide layer of 50% In and 50% Sc", "family": "dipole layers between amorphous silica and largely crystalline hafnia", "design": {"dopant": "In", "codopant": "Sc", "share": 50}, "added_cations_1e14_per_cm2": {"In": 3.63, "Sc": 3.63}, "method": "Learned potentials made this structure. NEP89 quenched the two films, and PET-MAD relaxed them, and then, with every mass set to 25 u, melted the middle of the stack at 5000 K, held it at 3200 K for 4.5 ps, cooled it to 1400 K in 9 ps and then to 100 K, and relaxed it. r²SCAN at 500 eV (PAW, Γ point, dipole correction) then relaxed it for up to 12 steps, towards 0.12 eV/Å. Atoms tagged 0 stayed where the potentials put them, and those tagged 2 moved as one body. The undoped stacks' and crystalline oxides' values were calculated beforehand in the DFT code, with the same PAW files. A threshold shift is the vacuum step of a blank, which is the same stack with a layer of HfO₂, less this stack's.", "check_against_measurements": "This method missed its check: for six elements, differences between mean shifts were 0.32 V off, where 0.25 was allowed and predicting no change gives 0.44. That supports a large change's direction, and not its size. The other quantities are unchecked. No measured shift was compared for In. Measured with Sc alone, in other stacks: −0.05 V for a whole film of its oxide, with fixed charge taken out (Adachi et al., ECS Transactions 11(4), 157, 2007).", "limits": "There is no silicon channel, gate metal or fixed charge, and the layer was put at the interface by hand. The potentials have no explicit long-range electrostatics. PET-MAD's energies favour large dipoles more than r²SCAN's do, so it probably exaggerates differences between layers. The slab's free faces can set its gap. The melt's height is fixed by an assumed volume for each oxide, which the added thickness mostly repeats.", "note": "This is one small glass. Its step scatters from glass to glass by 0.6 to 1.2 V, depending on the layer, so only the mean of many is a prediction. A state's shares are as the DFT code divides it among the atoms, and another division would give other shares.", "zero_of_the_shifts": "The blank only adds HfO₂ to HfO₂, which should shift nothing, yet its vacuum step lies 0.26 ± 0.05 V from that of the stack with no layer, for an unknown cause. So the zero of these shifts is unsure by about that much, and those from the blank were mostly more negative than the measured ones. This layer's mean shift is negative from the blank and positive from the stack with no layer, so the calculation doesn't show which way it moves a threshold.", "threshold_shift_of_all_cells_V": {"mean": -0.08, "standard_error": 0.066, "cells": 127, "mean_from_the_stack_with_no_layer": 0.192}, "r2SCAN": {"vacuum_step_hafnia_less_silica_eV": -1.008, "slab_gap_eV": 3.381, "highest_filled_state_shares": {"Si": 0.08, "O": 0.92, "Hf": 0.0, "Sc": 0.0, "In": 0.0}, "lowest_empty_state_shares": {"Si": 0.02, "O": 0.53, "Hf": 0.06, "Sc": 0.04, "In": 0.34}, "threshold_shift_V": -0.77, "largest_force_left_eV_per_angstrom": 0.069, "dopants": {"In": {"effective_coordination_number": 4.7, "oxygen_bond_angstrom": 2.133, "share_of_its_oxygens_on_Si": 0.33, "share_of_its_oxygens_on_Hf": 0.56}, "Sc": {"effective_coordination_number": 4.84, "oxygen_bond_angstrom": 2.075, "share_of_its_oxygens_on_Si": 0.35, "share_of_its_oxygens_on_Hf": 0.53}}, "Si_O_Si_bridges": 42, "oxygens_on_one_Si": 11, "O_O_bonds": 0}, "structure_from_the_learned_potentials": {"cell_angstrom": [10.5, 10.5, 29.0], "elements": "Si O O Si O O O O O O O O O O Si O O O O Si O Si O Si O O O Si O O Si O Si Si O O O O O Si O O Si Si Si Si Si O O O O O O Si Si O O O Si Si Si Si O O O O O O Si Si O O O O O Hf O O Hf Hf O O O Hf Hf O Hf O Hf O O Hf O O O O O O O O O O Hf Hf O Hf O Hf Hf Hf O O Hf O O O O O O O O Hf O O O O O O Hf O O Hf O Hf Hf O Hf O Hf Hf Hf O O O Sc O O Sc Sc O Sc O In O O O O O O In In O O In", "tags": "01100000110010110111111101010010011001101110101111100110110000110000011012222112121222122211122222122121112111112111221112112121122211112221212211111111111111111111", "positions_angstrom": [[5.218, 5.362, 8.081], [6.288, 4.355, 12.024], [9.365, 3.305, 9.357], [4.324, 3.213, 6.192], [1.137, 1.319, 6.008], [6.629, 0.207, 6.211], [0.399, 10.289, 8.162], [4.559, 6.758, 7.522], [2.336, 5.552, 8.618], [5.476, 9.876, 13.479], [2.836, 3.386, 5.551], [2.194, 7.564, 6.738], [0.898, 8.224, 10.012], [7.838, 1.337, 8.328], [2.604, 4.061, 8.682], [7.97, 5.394, 10.017], [4.456, 1.588, 6.321], [9.036, 9.251, 9.862], [6.05, 5.035, 15.088], [1.352, 2.437, 13.354], [5.396, 5.348, 9.678], [4.218, 9.986, 9.514], [3.254, 0.661, 10.106], [9.075, 1.16, 12.481], [0.028, 6.51, 5.59], [9.308, 10.064, 12.412], [10.154, 7.907, 7.743], [0.462, 6.969, 10.982], [5.563, 3.87, 5.316], [4.366, 4.037, 7.615], [3.315, 2.051, 10.904], [4.326, 9.26, 6.37], [7.028, 4.199, 6.018], [9.361, 4.941, 9.236], [1.582, 6.613, 12.056], [3.38, 8.829, 8.734], [7.637, 2.713, 6.226], [4.986, 9.379, 10.798], [5.758, 2.578, 13.984], [1.472, 2.885, 6.287], [4.719, 2.26, 11.681], [9.614, 7.517, 11.76], [4.446, 4.825, 15.087], [0.607, 7.782, 6.42], [6.625, 4.585, 10.426], [0.201, 0.11, 6.541], [8.775, 8.857, 11.443], [4.023, 4.331, 13.497], [1.234, 4.011, 13.828], [10.386, 2.004, 12.828], [3.666, 6.27, 15.055], [1.792, 2.91, 7.878], [9.182, 0.542, 6.23], [5.137, 3.39, 12.738], [8.134, 2.264, 9.613], [9.522, 5.233, 7.64], [6.756, 3.11, 9.777], [3.225, 3.329, 9.945], [10.381, 8.952, 8.976], [7.81, 1.194, 6.726], [5.103, 0.162, 6.763], [3.623, 8.076, 7.309], [10.498, 5.666, 10.108], [8.414, 1.544, 11.04], [5.194, 0.178, 8.37], [0.514, 9.245, 5.706], [6.644, 5.122, 7.313], [0.252, 3.848, 5.814], [9.777, 5.136, 6.052], [5.653, 8.841, 12.179], [4.969, 7.553, 12.868], [8.309, 4.967, 5.33], [0.23, 9.895, 20.106], [5.485, 8.429, 21.859], [5.486, 5.71, 21.674], [1.988, 6.965, 23.256], [1.987, 5.711, 21.674], [2.19, 2.241, 12.004], [7.226, 3.152, 18.28], [5.483, 1.709, 23.248], [5.435, 9.795, 18.082], [3.733, 0.416, 23.612], [1.832, 4.522, 18.044], [7.234, 9.547, 22.145], [0.235, 4.302, 22.162], [1.982, 3.184, 21.866], [3.649, 8.719, 18.126], [7.231, 2.856, 23.682], [8.982, 1.709, 23.25], [8.984, 3.188, 21.869], [5.407, 2.219, 18.038], [2.028, 0.384, 16.149], [7.311, 9.755, 19.905], [7.234, 8.111, 23.678], [1.978, 0.461, 21.661], [8.988, 5.716, 21.681], [8.981, 0.462, 21.662], [1.986, 8.431, 21.858], [3.68, 9.743, 19.985], [0.232, 2.856, 23.684], [5.483, 0.458, 21.66], [3.64, 1.8, 19.734], [3.734, 4.299, 22.155], [1.935, 0.625, 19.606], [0.16, 4.611, 20.012], [5.592, 5.842, 19.545], [3.736, 8.113, 23.677], [1.946, 6.06, 19.318], [7.317, 8.877, 17.812], [3.632, 3.246, 18.15], [8.952, 4.635, 17.976], [3.847, 4.548, 19.794], [5.485, 6.963, 23.257], [7.404, 10.21, 16.082], [6.041, 4.882, 17.829], [2.136, 7.334, 17.693], [7.231, 0.415, 23.617], [3.738, 5.668, 23.629], [6.035, 7.664, 16.498], [10.451, 2.765, 16.295], [2.094, 1.898, 17.672], [3.735, 9.548, 22.141], [7.254, 4.536, 20.052], [0.285, 10.012, 15.966], [7.236, 5.668, 23.635], [3.979, 7.07, 19.311], [8.986, 8.434, 21.867], [0.107, 7.016, 19.128], [9.038, 0.545, 19.637], [5.485, 3.183, 21.863], [0.243, 5.669, 23.638], [1.981, 1.709, 23.249], [7.47, 2.508, 16.238], [5.434, 0.725, 19.556], [9.002, 5.937, 19.545], [3.501, 9.434, 15.977], [0.236, 9.55, 22.143], [0.23, 0.414, 23.618], [8.988, 6.966, 23.263], [0.188, 3.26, 18.319], [7.234, 4.302, 22.16], [0.356, 1.897, 19.752], [3.732, 2.857, 23.678], [0.239, 8.112, 23.677], [2.076, 5.9, 13.756], [7.177, 1.788, 19.797], [7.215, 7.072, 19.122], [7.483, 3.553, 14.623], [7.303, 6.028, 16.496], [2.036, 9.902, 18.021], [9.061, 0.903, 16.405], [1.977, 1.497, 14.502], [4.769, 8.106, 14.868], [8.708, 7.464, 16.986], [0.798, 6.493, 15.25], [3.869, 3.849, 16.211], [7.218, 8.638, 11.786], [8.99, 1.995, 18.164], [9.037, 9.969, 17.932], [6.427, 0.724, 14.648], [10.495, 4.634, 15.496], [8.556, 5.108, 15.114], [8.175, 1.57, 13.782], [0.254, 7.944, 16.893]]}, "structure_after_r2SCAN": {"cell_angstrom": [10.5, 10.5, 29.0], "elements": "Si O O Si O O O O O O O O O O Si O O O O Si O Si O Si O O O Si O O Si O Si Si O O O O O Si O O Si Si Si Si Si O O O O O O Si Si O O O Si Si Si Si O O O O O O Si Si O O O O O Hf O O Hf Hf O O O Hf Hf O Hf O Hf O O Hf O O O O O O O O O O Hf Hf O Hf O Hf Hf Hf O O Hf O O O O O O O O Hf O O O O O O Hf O O Hf O Hf Hf O Hf O Hf Hf Hf O O O Sc O O Sc Sc O Sc O In O O O O O O In In O O In", "tags": "01100000110010110111111101010010011001101110101111100110110000110000011012222112121222122211122222122121112111112111221112112121122211112221212211111111111111111111", "positions_angstrom": [[5.218, 5.362, 8.081], [6.298, 4.204, 11.987], [9.402, 3.299, 9.33], [4.324, 3.213, 6.192], [1.137, 1.319, 6.008], [6.629, 0.207, 6.211], [0.399, 10.289, 8.162], [4.559, 6.758, 7.522], [2.362, 5.555, 8.596], [5.586, 9.791, 13.425], [2.836, 3.386, 5.551], [2.194, 7.564, 6.738], [0.91, 8.24, 9.998], [7.838, 1.337, 8.328], [2.636, 4.066, 8.648], [7.997, 5.36, 10.04], [4.456, 1.588, 6.321], [9.024, 9.215, 9.824], [6.084, 4.979, 14.808], [1.365, 2.428, 13.223], [5.42, 5.33, 9.674], [4.199, 10.004, 9.487], [3.158, 0.641, 9.998], [9.098, 1.064, 12.414], [0.028, 6.51, 5.59], [9.38, 9.982, 12.346], [10.154, 7.907, 7.743], [0.503, 6.954, 10.936], [5.563, 3.87, 5.316], [4.366, 4.037, 7.615], [3.228, 2.028, 10.793], [4.326, 9.26, 6.37], [7.028, 4.199, 6.018], [9.383, 4.932, 9.231], [1.66, 6.622, 11.967], [3.38, 8.829, 8.734], [7.637, 2.713, 6.226], [5.012, 9.479, 10.763], [5.663, 2.498, 13.914], [1.472, 2.885, 6.287], [4.6, 2.132, 11.64], [9.638, 7.453, 11.715], [4.488, 4.769, 14.89], [0.607, 7.782, 6.42], [6.643, 4.548, 10.406], [0.201, 0.11, 6.541], [8.802, 8.791, 11.396], [3.983, 4.292, 13.325], [1.231, 3.995, 13.674], [10.364, 1.894, 12.937], [3.718, 6.212, 14.928], [1.792, 2.91, 7.878], [9.182, 0.542, 6.23], [5.068, 3.278, 12.645], [8.178, 2.258, 9.587], [9.522, 5.233, 7.64], [6.79, 3.086, 9.745], [3.326, 3.329, 9.869], [10.381, 8.952, 8.976], [7.81, 1.194, 6.726], [5.103, 0.162, 6.763], [3.623, 8.076, 7.309], [10.541, 5.648, 10.071], [8.512, 1.498, 10.968], [5.194, 0.178, 8.37], [0.514, 9.245, 5.706], [6.644, 5.122, 7.313], [0.252, 3.848, 5.814], [9.777, 5.136, 6.052], [5.694, 8.83, 12.078], [4.992, 7.501, 12.65], [8.309, 4.967, 5.33], [0.368, 9.697, 19.765], [5.609, 8.23, 21.511], [5.61, 5.511, 21.327], [2.112, 6.766, 22.909], [2.111, 5.512, 21.327], [1.989, 2.281, 11.745], [7.326, 2.982, 17.947], [5.607, 1.51, 22.9], [5.536, 9.638, 17.778], [3.857, 0.217, 23.265], [1.927, 4.385, 17.732], [7.358, 9.348, 21.797], [0.359, 4.103, 21.814], [2.106, 2.985, 21.518], [3.744, 8.564, 17.811], [7.356, 2.657, 23.334], [9.106, 1.51, 22.903], [9.109, 2.988, 21.522], [5.493, 2.05, 17.698], [2.149, 0.294, 15.827], [7.462, 9.564, 19.545], [7.358, 7.912, 23.331], [2.102, 0.262, 21.314], [9.113, 5.516, 21.333], [9.106, 0.263, 21.314], [2.111, 8.232, 21.51], [3.766, 9.555, 19.645], [0.357, 2.657, 23.336], [5.607, 0.259, 21.313], [3.746, 1.623, 19.418], [3.859, 4.1, 21.807], [2.034, 0.453, 19.278], [0.253, 4.413, 19.668], [5.712, 5.688, 19.22], [3.86, 7.914, 23.33], [2.044, 5.91, 19.003], [7.447, 8.728, 17.526], [3.723, 3.094, 17.877], [9.078, 4.482, 17.597], [3.964, 4.37, 19.49], [5.61, 6.764, 22.91], [7.516, 10.141, 15.923], [6.15, 4.721, 17.516], [2.185, 7.236, 17.446], [7.356, 0.216, 23.27], [3.862, 5.469, 23.282], [6.123, 7.528, 16.27], [10.522, 2.648, 15.965], [2.153, 1.777, 17.381], [3.86, 9.348, 21.793], [7.386, 4.342, 19.706], [0.396, 10.004, 15.59], [7.36, 5.469, 23.287], [4.099, 6.886, 18.95], [9.11, 8.235, 21.519], [0.195, 6.852, 18.859], [9.182, 0.346, 19.284], [5.609, 2.984, 21.515], [0.367, 5.47, 23.29], [2.106, 1.51, 22.902], [7.534, 2.439, 15.925], [5.536, 0.567, 19.218], [9.105, 5.746, 19.214], [3.617, 9.361, 15.689], [0.361, 9.35, 21.795], [0.354, 0.215, 23.27], [9.112, 6.767, 22.915], [0.312, 3.067, 17.992], [7.359, 4.102, 21.812], [0.445, 1.707, 19.436], [3.857, 2.658, 23.331], [0.364, 7.913, 23.329], [2.092, 5.867, 13.663], [7.284, 1.593, 19.441], [7.33, 6.888, 18.836], [7.496, 3.481, 14.264], [7.381, 5.892, 16.2], [2.117, 9.765, 17.67], [9.212, 0.804, 16.041], [2.201, 1.502, 14.244], [4.878, 7.999, 14.656], [8.785, 7.299, 16.696], [0.805, 6.46, 15.102], [3.954, 3.741, 15.978], [7.246, 8.588, 11.684], [9.099, 1.806, 17.827], [9.287, 9.723, 17.599], [6.367, 0.714, 14.672], [10.465, 4.609, 15.343], [8.578, 5.008, 14.753], [8.067, 1.443, 13.599], [0.29, 7.97, 16.738]]}, "run_times": ["melt and quench of 2 cells with the learned potential PET-MAD, 64 runs (164 atoms): 2,557 to 7,213 s each on 4 vCPUs (AMD EPYC, Intel Xeon).", "r²SCAN relaxation, 128 runs (164 atoms): 101 to 719 s each on 16 vCPUs (AMD EPYC, Intel Xeon).", "HSE06 single point, 4 runs (164 atoms): 594 to 761 s each on 16 vCPUs (AMD EPYC, Intel Xeon)."]}